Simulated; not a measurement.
{"formula": "Sr2CuO2Br", "space_group": "R-3m", "property": "point defect", "of": {"defect": "F on O's site"}, "method": {"name": "r²SCAN supercell at one k-point, searched from several starting structures in PBEsol, corrected for its size, and set against HSE06's band edges", "program": "VASP 6.6.1, with our DFT code for the band edges and the permittivity, and pydefect 0.10.1 for the correction"}, "notes": ["The remaining notes are on the crystal's structure and ground state.", "r²SCAN puts Cu's and Ag's filled d levels too high, so such a compound's gap is typically 0.8 to 1.5 eV too narrow, and can close."], "caution": "Some of these results are doubtful; see the notes after them.", "structure": {"cell": {"a": 4.043, "c": 28.322}, "sites": [["Sr", "6c", 0, 0, 0.2475], ["Cu", "3a", 0, 0, 0], ["O", "6c", 0, 0, 0.0633], ["Br", "3b", 0, 0, 0.5]], "relaxed_in": "r²SCAN", "starting_structure": "a measured one from the Crystallography Open Database"}, "values": {"host_band_gap_eV": 4.18, "stable_charges": [1, 0, -1], "transition_levels": [{"charges": "+1/0", "above_valence_band_eV": 2.95, "below_conduction_band_eV": 1.24}, {"charges": "0/-1", "above_valence_band_eV": 3.26, "below_conduction_band_eV": 0.93}], "formation_energy_with_fermi_level_at_valence_band_top_eV": {"+1": -0.12, "0": 2.83, "-1": 6.09, "-2": 10.69}, "formation_energy_with_fermi_level_in_mid_gap_eV": 1.97, "growth_for_these_energies": {"favours_the_defect": "most", "chemical_potentials_from_elements_at_0_K_eV": {"F": -4.43, "O": -2.0}, "in_equilibrium_with": ["elemental Cu", "solid SrO from the Materials Project", "solid SrBrF from the Materials Project"]}, "unpaired_electrons": {"+1": 0, "0": 1, "-1": 0}, "capture_of_a_carrier": {"charge_before": 0, "captures": "hole", "zero_phonon_line_eV": 2.95, "relaxation_energy_eV": 0.96, "mean_phonon_energy_meV": null, "huang_rhys_factor": null, "classical_barrier_to_nonradiative_capture_eV": null, "emission_peak_if_radiative_eV": 1.99, "emission_width_at_300_K_eV": 0.55}}, "ground_state": {"method": "r²SCAN", "program": "our DFT code", "energy_above_hull_meV_per_atom": 0, "magnetic_order": "none"}, "notes_on_the_results": {"notes": ["Charges from +1 to −3 were calculated, in a supercell of 48 atoms whose images lie 10.7 Å apart. There, at one mean-value k-point, away from Γ, VASP relaxed 19 defect structures with PBEsol, and then, with r²SCAN, the best at each charge that the defect held. A relaxation stops, often at its first step in the second functional, once it is predicted to gain under 4 meV more in the first or 8 meV in the second, and that gain is counted. One that runs out of steps may have up to 50 meV left. The size correction (after Kumagai and Oba) uses a static permittivity of 7.4.", "Aligned by the mean electrostatic potential, HSE06's valence-band top lies 1.10 eV below r²SCAN's, and its conduction-band bottom 0.23 eV above r²SCAN's, whose gap is 2.85 eV with the supercell's settings. Unless it is said below, a deep level stays put while those edges move, so its depth changes by that edge's shift.", "At a charge of +1, it has 1 Cu at 1.88 Å and 3 Sr at 2.54 Å, where O had 1 Cu at 1.79 Å and 3 Sr at 2.42 Å. At a charge of 0, with one unpaired electron and 61% of the atoms' spin on three Cu, it has 3 Sr at 2.38 to 2.47 Å, where O had 1 Cu at 1.79 Å and 3 Sr at 2.42 Å (of which 1 Cu is now 3.08 Å away), and lies 0.4 Å off the site, and one Cu atom has moved 1.6 Å off its site. At a charge of −1, it has 3 Sr at 2.40 Å, where O had 1 Cu at 1.79 Å and 3 Sr at 2.42 Å (of which 1 Cu is now 3.27 Å away), and lies 1.4 Å off the site.", "At a charge of 0 the defect can capture a hole from the valence-band top, which frees 2.95 eV. The atoms then rearrange, by 13.0 amu^½ Å in mass-weighted distance, and give 0.96 eV to phonons, so the emission peaks at 1.99 eV. Of that relaxation, 0.13 eV is the correction for the cell's size, mostly for the ions' polarisation beyond it. The motion and its forces are only those within the cell. An atom moves by 1.5 Å or more, so that distance is too long if a like site lies nearer. By the forces that set off that motion, the phonons' mean energy is 31 meV, and so the Huang–Rhys factor is 31. That makes the band 0.40 eV wide at half its height in the cold, and 0.55 eV at 300 K. The two states' parabolas cross 1.0 eV up, which is the classical barrier to capture without light. Any error in HSE06's gap passes into these energies. One pair of parabolas doesn't describe so long a move, so the phonons' energy, the Huang–Rhys factor and the barrier can't be trusted. The hole is taken from its band's edge, though by this method it first traps itself in this crystal, by 0.50 eV, which would lower the zero-phonon line by as much. In our tests in GaN, this method's emission peaks were 0.15 to 0.9 eV too low.", "With the Fermi level at the valence-band top, the formation energy is 15.62 eV at a charge of −3. By these runs that charge is never stable, and in a larger cell the defect may not keep it.", "Br₂, F₂ and O₂ are taken as no richer than at 1000 K and 1 bar, and all else is at 0 K. With the Fermi level less than 0.12 eV above the valence-band top its energy is below zero, so it would form until it had pushed the Fermi level back.", "At a charge of −2, where it isn't stable, the last carriers may be the band's own, which only so small a cell holds near the defect. Only the nearest neighbours are listed, so longer bonds may be left out. HSE06 often makes so wide a gap too narrow, by a few tenths of an eV or, in the widest, by over 2 eV, so levels may lie further from one edge or both than is given, and one just inside the true gap may be missed. The edges' error also passes into the formation energies of charged states, and of those with a shallow or localised carrier."], "on_the_method": {"known_error": "Twenty donors' levels were 0.15 eV from measured ones on average, but the seven deeper than 0.1 eV were 0.4 off and the worst 1.4; formation energies were 0.5 eV off for Schottky and Frenkel pairs, nearly all in halides, and a like calculation of neutral oxygen vacancies was 0.8 eV off."}}, "run_times": {"this_property": ["Our DFT code, r²SCAN single point (6 atoms, 100 k-points): 4 s on 4 vCPUs (AMD EPYC).", "Our DFT code, HSE06 single point with band energies (6 atoms, 100 k-points, bands at 1 k-point): 21 s on 16 vCPUs (AMD EPYC).", "Our DFT code, r²SCAN single point with band energies (6 atoms, 144 k-points, bands at 4 k-points): 4 s on 4 vCPUs (AMD EPYC).", "Our DFT code, r²SCAN DFPT Γ-point phonons, permittivity and Born charges with their ground state (6 atoms, 121 k-points, further k-points of its own for the field's response): 15 s on 16 vCPUs (AMD EPYC).", "pydefect, finite-size charge corrections, 22 runs: 2 to 3 s each on 4 vCPUs (AMD EPYC), summing to 59 s.", "Its runs, timed or not, include those on the perfect crystal, and any on an element, but not those behind its hull of competing phases."]}}